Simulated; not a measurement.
{"formula": "Na2NpN3", "space_group": "C2/m", "property": "refractive index and optical absorption", "method": {"name": "r²SCAN with spin–orbit coupling, by independent particles, with the shift that would give HSE06's gap without the coupling, and without excitons, local fields or phonons", "program": "dft", "known_error": "In our tests it missed 15 measured gaps of compounds of Tl, Pb or Bi by 0.4 eV on average, mostly too low, and eight refractive indices were 4% too high."}, "notes": ["Each transition is smeared by 0.1 eV, which limits how well an onset is placed.", "The remaining notes are on the crystal's structure and ground state.", "With spin–orbit coupling a gap in r²SCAN is usually too narrow, so it needn't be nearer the real one than the gap without."], "caution": "Some of these results are doubtful; see the notes after them.", "structure": {"cell": {"a": 6.031, "b": 9.969, "c": 6.012, "beta": 111.77}, "sites": [["Na", "2a", 0, 0, 0], ["Na", "2d", 0, 0.5, 0.5], ["Na", "4g", 0, 0.3427, 0], ["Np", "4h", 0, 0.1684, 0.5], ["N", "4i", 0.1815, 0, 0.6985], ["N", "8j", 0.2582, 0.1968, 0.3099]], "relaxed_in": "r²SCAN", "starting_structure": "a calculated one from the Alexandria database"}, "values": {"refractive_index_at_long_wavelengths": 2.72, "electronic_permittivity": 7.4, "refractive_index_at_589_nm": 2.9, "refractive_index_at_589_nm_by_polarisation": {"at 11° from c": 2.35, "at 11° from a": 2.97, "along b": 3.31}, "birefringence_at_long_wavelengths": 0.74, "birefringence_at_589_nm": 0.963, "abbe_number": null, "onset_of_direct_absorption_at_1_per_μm_eV": 1.83, "onset_above_band_gap_eV": 0.07, "onset_of_direct_absorption_at_10_per_μm_eV": 1.92, "direct_absorption_at_589_nm_per_μm": 14, "efficiency_of_an_ideal_solar_cell_0.5_μm_thick_by_direct_absorption_percent": 25.3}, "ground_state": {"method": "r²SCAN", "program": "dft", "energy_above_hull_meV_per_atom": 50, "magnetic_order": "none"}, "notes_on_the_results": {"notes": ["Every transition is moved up by 1.16 eV, which without the coupling would make the least direct gap 2.14 eV, as in HSE06. The coupling narrows r²SCAN's least direct gap by 0.30 eV, to 0.67 eV, which the shift makes 1.83 eV. It narrows r²SCAN's band gap by 0.28 eV, and the same change turns the 2.05 eV in HSE06 into 1.77 eV.", "The absorption at 589 nm is rough: near that height above the edge, a sum on this k-mesh without the coupling is up to 40% off the converged absorption. The absorption that is given below without the coupling is the converged one.", "Up to 9 eV, the mean ε₂, smoothed by 0.1 eV, has peaks of 3.9 at 2.0 eV, 5.9 at 3.0 eV, 6.9 at 3.9 eV and 6.5 at 5.0 eV.", "Light of 589 nm lies above the direct gap, so the index there is the real part of a complex one, which we haven't tested and which can change fast with the wavelength. The mean index doesn't rise from 656 nm to 486, where it is 3.48 and 2.90, so it has no Abbe number.", "Sunlight (AM1.5G) offers 20.5 mA/cm² above the band gap of 1.77 eV, of which a film 500 nm thick on a mirror, with no reflection at its front, absorbs 18.7 by direct transitions. With only the radiative loss of a perfect absorber with that gap, a film's efficiency would be 25.3%. That is as uncertain as the absorption near the edge.", "Without the coupling, by the same functional and shift, absorption would reach 1 per μm at 2.14 eV, which is 0.09 eV above its band gap of 2.05 eV; the index at 589 nm would be 3.24; a film's efficiency would be 18.5%.", "With an empty 5f shell, the real absorption can begin far under HSE06's gap. UO₃'s begins about 1 eV under it (Wei et al., Chem. Sci. 16, 6744, 2025), and uranyl salts absorb from 2.5 eV (Skrodzki et al., Sci. Rep. 8, 11629, 2018), though our HSE06 gives UO₂F₂ a gap of 5.0 eV. The shift exceeds the unshifted direct gap with the coupling, so the strength of the absorption near the edge is uncertain. r²SCAN misplaces the f levels of Np, so the transitions from or to them are unreliable.", "HSE06's own gap with the coupling is 1.63 eV, where this spectrum takes 1.77.", "The remaining notes are on the crystal's structure and ground state.", "At its size, the gap in r²SCAN is typically 20 to 40% too narrow, by our tests, and can be under half the real one."]}, "run_times": {"this_property": ["r²SCAN single point (12 atoms, 63 k-points): 18 s on 4 vCPUs (AMD EPYC).", "HSE06 single point with band energies (12 atoms, 100 k-points, bands at 7 k-points): 1.9 min on 16 vCPUs (AMD EPYC).", "r²SCAN+SOC single point with band energies (12 atoms, 100 k-points, with a search for the band edges over many further k-points): 1.9 min on 16 vCPUs (AMD EPYC).", "r²SCAN+SOC ground state and band symmetries (12 atoms, 144 k-points): 46 s on 16 vCPUs (AMD EPYC).", "r²SCAN+SOC single point with independent-particle optics (12 atoms, 7×7×7 k-mesh, 14×14×14 k-mesh for the optics, 122 empty bands): 21 min on 32 vCPUs (AMD EPYC).", "r²SCAN single point with independent-particle optics (12 atoms, 7×7×7 k-mesh, 14×14×14 k-mesh for the optics, 61 empty bands): 2.1 min on 16 vCPUs (AMD EPYC).", "r²SCAN single point with independent-particle optics (12 atoms, 6×6×6 k-mesh, 61 empty bands, k·p interpolation between the k-points): 6.4 min on 4 vCPUs (AMD EPYC).", "Together these used 13 vCPU-hours."]}}